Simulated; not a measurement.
{"formula": "InS", "space_group": "R3m", "property": "Bader charges", "method": {"name": "r²SCAN, with Bader's analysis of the density", "program": "our DFT code", "known_error": "In our tests on over 100 crystals, our DFT code's and VASP's mean charges of an element differed by 0.01 e in the median, and by about 0.3 e at most, in perchlorates, where our DFT code's match a calculation with all the electrons."}, "notes": ["Sites are numbered by element in the order of the structure's list, and are given only where an element's atoms differ by 0.05 e or more.", "A Bader charge is not an oxidation state: in a salt it's usually smaller, and in an alloy it also counts how the atoms share the space.", "Our own script averages the atoms' charges, and gives any maximum of the density on a bond between two like atoms of a non-metal or metalloid to those atoms."], "caution": "The crystal's structure or ground state is in some doubt; see the notes after the results.", "values": {"mean_charges_e": {"In": 1.04, "S": -1.04}, "charges_of_unlike_sites_e": {"In1": 1.41, "In2": 0.67, "S1": -0.99, "S2": -1.09}, "mean_basin_volumes_Å3": {"In": 21.7, "S": 26.7}}, "structure": {"cell": {"a": 3.824, "c": 22.914}, "sites": [["In", "3a", 0, 0, 0], ["In", "3a", 0, 0, 0.1778], ["S", "3a", 0, 0, 0.3916], ["S", "3a", 0, 0, 0.5964]], "relaxed_in": "r²SCAN", "starting_structure": "a calculated one from the Alexandria database"}, "ground_state": {"method": "r²SCAN", "program": "our DFT code", "energy_above_hull_meV_per_atom": 98, "magnetic_order": "none"}, "notes_on_the_results": {"notes": ["The remaining notes are on the crystal's structure and ground state.", "The crystal lies 98 meV per atom above another structure of this formula, one built by analogy with a form of InSe, in space group P6_3/mmc.", "Another structure of this formula, a measured one (COD 1540925) in space group Pnnm, lies 94 meV per atom below the crystal.", "At its size, the gap in r²SCAN is typically 20 to 40% too narrow, by our tests, and can be under half the real one."]}, "run_times": {"this_property": ["Our DFT code, r²SCAN single point with Bader charges (4 atoms, 400 k-points): 7 s on 4 vCPUs (AMD EPYC)."]}}